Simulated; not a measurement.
{"formula": "WO2(SeO3)", "space_group": "Cc", "property": "large polarons", "method": {"name": "r²SCAN, by Fröhlich's model and Feynman's solution of it, from the band masses, the Born charges and the vibrations at Γ", "program": "dft", "known_error": "In our tests on six simple semiconductors and halides, the electrons' coupling lay within 20% of the value that follows from measurements in five (listed by Devreese, arXiv:cond-mat/0004497) and was half of it in CuCl (whose measured phonon we took from memory), and holes, edges of d or f bands and compounds of Pb, Bi or Po weren't tested."}, "notes": ["Spin–orbit coupling is left out. Where an edge is made of the levels of W or Se, other than s levels, it can change that carrier's mass severalfold, and the other values change with the mass.", "Masses are in electron masses, at the polar phonons' energy from each band edge, and α is the Fröhlich coupling. The model leaves out short-range forces, which can trap a carrier whatever its α.", "Here k is in the reciprocal vectors of the cell that is given.", "The remaining notes are on the crystal's structure and ground state.", "The gap in r²SCAN is typically 20 to 30% too narrow, by our tests."], "values": {"electron_frohlich_coupling": null, "electron_polaron_binding_meV": null, "electron_polaron_mass_m_e": null, "hole_frohlich_coupling": 4.31, "hole_polaron_binding_meV": 280, "hole_polaron_mass_m_e": null, "mean_longitudinal_polar_phonon_meV": 62}, "structure": {"cell": {"a": 8.623, "b": 6.612, "c": 7.29, "beta": 110}, "sites": [["W", "4a", 0, 0.0064, 0], ["Se", "4a", 0.0294, 0.4428, 0.2886], ["O", "4a", 0.0097, 0.2861, 0.087], ["O", "4a", 0.2076, 0.0254, 0.577], ["O", "4a", 0.229, 0.4341, 0.4119], ["O", "4a", 0.4479, 0.2241, 0.9196], ["O", "4a", 0.4664, 0.4268, 0.2411]], "relaxed_in": "r²SCAN", "starting_structure": "a calculated one from the Alexandria database"}, "ground_state": {"method": "r²SCAN", "program": "dft", "energy_above_hull_meV_per_atom": 45, "magnetic_order": "none"}, "notes_on_the_results": {"notes": ["ε∞ is 4.42 and ε₀ is 29.8, and 1/ε∞ − 1/ε₀, as a mean over directions, is 0.180. The longitudinal polar modes that screen most lie between 22 and 116 meV. One mean stands for them only roughly.", "Electrons, at the zone-boundary point k = (1, 0, 0): the conductivity mass is 3.0, and α uses ⟨√m⟩² = 3.7. Summed over the polar modes, α is 5.38, and with a mean phonon of 61 meV the length √(ħ/2mω) is 4.1 Å. The polaron is bound by 357 meV, and its mass is 28. With the band's anisotropy, the coupling adds to the polaron's mass, to first order, as α = 7.95 would in a round band. By direction and band, the masses run from about 1.2 to 22 or more, so one mass stands for them only roughly. The polaron's mass is unsure, since at so strong a coupling it rises steeply with any error in α, and the carrier may trap itself. Many carriers would lie further from the edge than the band was followed, so the conductivity mass and the polaron's mass are rough. None of these numbers for the electrons counts as a value, since in r²SCAN another valley at the zone-boundary point k = (0.5, 0.5, 0), or a flat stretch of the band, lies within 0.05 eV of their edge, and the model leaves that out.", "Holes, at a point near k = (0.3, 0.47, −0.02): the conductivity mass is 1.9, and α uses ⟨√m⟩² = 2.4. Summed over the polar modes, α is 4.31, and with a mean phonon of 61 meV the length √(ħ/2mω) is 5.1 Å. The polaron is bound by 280 meV, and its mass is 11. With the band's anisotropy, the coupling adds to the polaron's mass, to first order, as α = 6.14 would in a round band. By direction and band, the masses run from about 1.0 to 55 or more, so one mass stands for them only roughly. The polaron's mass counts as no value, since at so strong a coupling it rises steeply with any error in α, and the carrier may trap itself.", "Each band within 0.12 eV of an edge is calculated out to 0.4 Å⁻¹ from it, and interpolated smoothly between the calculated directions. The conductivity mass is from the carriers' mean squared speed in those bands, by Boltzmann's weights. Their kT is set to two fifths of the phonons' energy, so that a parabolic band's current would be carried at that energy.", "For the coupling and the range of masses, a band is taken as a parabola in each direction, which understates α and the polaron's mass where it flattens further out. Where it doesn't reach the phonons' energy, the parabola is fitted where it comes nearest to that, and is rough. In the coupling, a split-off band counts by its Boltzmann factor at 300 K, or is left out if it's over 0.04 eV away and flat in some direction. A polaron's mass is the conductivity mass times the factor that Feynman's whole solution gives for the ellipsoid that best fits its band."]}, "run_times": {"this_property": ["r²SCAN DFPT Γ-point phonons, permittivity and Born charges with their ground state (14 atoms, 75 k-points, further k-points of its own for the field's response): 30 s on 16 vCPUs (AMD EPYC).", "r²SCAN single point with band energies, 2 runs (14 atoms, 48 k-points): 11 s (bands at 105 k-points) and 41 s (bands at 393 k-points) on 16 vCPUs (AMD EPYC).", "r²SCAN single point with band energies, 4 runs (14 atoms, 48 k-points): from 6 s (bands at 6 k-points) to 10 s (bands at 1 k-point) on 4 vCPUs, summing to 36 s.", "Together these used 24 vCPU-minutes."]}}